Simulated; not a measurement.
{"formula": "SbH2Cl6", "space_group": "C2/c", "property": "orbital make-up of the electronic states", "method": {"name": "r²SCAN+rVV10, with Löwdin's projections of the states", "program": "our DFT code", "known_error": "In our tests on 61 crystals, our DFT code and VASP agreed within 0.05 eV on a centre and 1 point on a share nine times in ten, but another choice of orbitals often changes a share by 10 to 60% of itself, and typically moves a centre by 0.1 eV, or by 0.3 for an early metal's d and 0.7 for a metal's p."}, "notes": ["Our DFT code projects the states on free atoms' orbitals, made orthogonal by Löwdin's method, and our own script averages over energy, so counts and shares are approximate.", "A shell's centre is the mean energy of the middle 80% of its filled states, over all its element's atoms, and its marks are the means around their 10% and 90% points. Its count includes its share of the bonds, so a formally empty shell has one too.", "Energies are from the valence-band top, and states are counted down to −12 eV, or −17 for Sb 5s, Sb 5p and Cl 3p. A shell may have gaps between its marks, so its centre is a mean and needn't be a level. Weight in a distant band can pull a mark far out, and the centre too.", "The shares of the highest filled and the lowest empty state are means over any states that are degenerate with them. Those within 0.3 eV can differ, since a flatter band nearby can outweigh that state.", "The rest of the states lies in shells that aren't named, such as most elements' outer s, or in no orbital, as between the atoms.", "These states are calculated without spin–orbit coupling, which would split Sb 5p.", "The remaining notes are on the crystal's structure and ground state.", "r²SCAN+rVV10 can choose the wrong magnetic order, or give one to a crystal that really has none."], "caution": "The crystal's structure or ground state is in some doubt; see the notes after the results.", "structure": {"cell": {"a": 12.44, "b": 11.225, "c": 6.206, "beta": 100.53}, "sites": [["Sb", "4e", 0, 0.1128, 0.25], ["H", "8f", 0.1222, 0.4763, 0.7993], ["Cl", "8f", 0.1201, 0.0799, 0.6211], ["Cl", "8f", 0.1212, 0.2499, 0.1368], ["Cl", "8f", 0.1296, 0.4139, 0.6267]], "relaxed_in": "r²SCAN+rVV10", "starting_structure": "a calculated one from the Alexandria database"}, "values": {"filled_shells": {"Sb 5s": {"electrons_per_atom": 1.6, "centre_eV": -9.0, "lower_mark_eV": -16.0, "upper_mark_eV": -0.6}, "Sb 5p": {"electrons_per_atom": 2.1, "centre_eV": null, "lower_mark_eV": null, "upper_mark_eV": -3.8}, "H 1s": {"electrons_per_atom": 0.4, "centre_eV": -5.78, "lower_mark_eV": -6.3, "upper_mark_eV": -4.9}, "Cl 3p": {"electrons_per_atom": 5.3, "centre_eV": -2.68, "lower_mark_eV": -5.4, "upper_mark_eV": -1.5}}, "shares_within_0.3_eV_of_the_valence_band_top_percent": {"Cl 3p": 68, "Sb 5s": 26, "Sb 5p": 4, "the rest": 2}, "shares_within_0.3_eV_of_the_conduction_band_bottom_percent": {"Cl 3p": 66, "Sb 5s": 28, "Sb 5p": 4, "the rest": 2}, "shares_of_the_highest_filled_state_percent": {"Cl 3p": 70, "Sb 5s": 25, "Sb 5p": 3, "the rest": 2}, "shares_of_the_lowest_empty_state_percent": {"Cl 3p": 66, "Sb 5s": 28, "Sb 5p": 5, "the rest": 1}}, "ground_state": {"method": "r²SCAN+rVV10", "program": "our DFT code", "energy_above_hull_meV_per_atom": 63, "magnetic_order": "antiferromagnetic"}, "notes_on_the_results": {"notes": ["Part of Sb 5p lies far down, among the s bands, which pull its lower mark down to −15.4 eV, and can pull its centre too, which comes out at −6.68 eV, so neither is given as a value.", "The remaining notes are on the crystal's structure and ground state.", "In r²SCAN+rVV10, a gap as narrow as this crystal's is often half the real one, or less.", "By the formula's charges, its Sb has a partly filled s shell, so in the real crystal those ions may split into two valences, and have no moments. In our tests the lowest forms of BaBiO₃, SrBiO₃ and BiO₂ had two Bi sites and no moments."]}, "run_times": {"this_property": ["Our DFT code, r²SCAN+rVV10 single point with density of states (36 atoms, 45 k-points, 225-point k-mesh for the density of states, spin-polarised): 2.0 min on 16 vCPUs (Intel Xeon)."]}}